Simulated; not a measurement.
{"formula": "Mg2NF", "space_group": "I4_1/amd", "property": "point defect", "of": {"defect": "Al on Mg's site"}, "method": {"name": "HSE06 supercell at one k-point, with the atoms held where r²SCAN left them after a search in PBEsol, and corrected for its size", "program": "VASP 6.6.1, with our DFT code for the band gap and the permittivities, and pydefect 0.10.1 for the correction", "known_error": "Twenty donors' levels were 0.13 eV from measured ones on average, but the eight deeper than 0.1 eV were 0.3 off and the worst 1.2."}, "notes": ["Charges from +1 to −1 were calculated, in a supercell of 72 atoms whose images lie 10.1 Å apart. There, at one mean-value k-point, away from Γ, VASP relaxed eleven defect structures with PBEsol, and then, with r²SCAN, the best at each charge that the defect held. A relaxation stops, often at its first step in the second functional, once it is predicted to gain under 4 meV more in the first or 8 meV in the second, and that gain is counted. One that runs out of steps may have up to 50 meV left. The size correction (after Kumagai and Oba) uses a static permittivity of 9.0 to 12.5 by axis.", "Only the nearest neighbours are listed, so longer bonds may be left out.", "The remaining notes are on the crystal's structure and ground state.", "The gap in r²SCAN is typically 20 to 30% too narrow, by our tests."], "caution": "Some of these results are doubtful; see the notes after them.", "structure": {"origin_choice": 2, "cell": {"a": 4.173, "c": 10.054}, "sites": [["Mg", "8e", 0, 0.25, 0.0874], ["N", "4a", 0, 0.75, 0.125], ["F", "4b", 0, 0.25, 0.375]], "relaxed_in": "r²SCAN", "starting_structure": "a calculated one from the Materials Project"}, "values": {"host_band_gap_eV": 3.6, "stable_charges": [1, 0], "transition_levels": [{"charges": "+1/0", "above_valence_band_eV": 3.56, "below_conduction_band_eV": 0.04, "kind": "shallow donor"}]}, "ground_state": {"method": "r²SCAN", "program": "our DFT code", "energy_above_hull_meV_per_atom": 4, "magnetic_order": "none"}, "notes_on_the_results": {"notes": ["VASP then ran HSE06 on three of the defect's structures and on the perfect cell, with the atoms held. Those are the states that were stable in r²SCAN or might become so, and the hybrid hasn't tested any other charge. The valence-band top is the perfect cell's highest level, moved by r²SCAN's step from its k-point to the true top, and the gap of 3.6 eV is HSE06's by our DFT code.", "As the Fermi level rises through the gap, the defect's charge goes from +1 to 0. (+1/0) is shallow: no deeper state of its electron was found, and a hydrogen-like model with a calculated band mass of 0.31 free-electron masses binds it by roughly 0.042 eV. No negative state was found to be stable in the gap (though the crossing (+1/−1) lies only 0.10 eV inside the conduction band).", "Counting from the valence-band top, the study from r²SCAN's energies, in the same gap, has (+1/0) shallow, about 0.042 eV from the conduction-band bottom by a hydrogen-like model.", "At a charge of +1, it has 3 N at 1.90 to 1.93 Å and 2 F at 2.09 Å, where Mg had 3 N at 2.13 Å and 2 F at 2.12 Å.", "In HSE06 some of the charge is in a band at a charge of 0, so that state is left out.", "At a charge of −1 the extra electrons spread widely from each of the search's usual starting structures that settled in PBEsol, whose conduction band lies too low. So four distorted starting structures were relaxed again at a k-point where that band lies 1.06 eV higher. The lowest structure that kept those electrons localised was relaxed in r²SCAN at the usual k-point, and kept them there too.", "These further numbers aren't settled. A state at a charge of 0 isn't counted, since some of the charge is in a band. If it is counted, then by HSE06's own states, at +1, 0 and −1, (+1/0) lies 0.33 eV inside the conduction band. The energy of so spread an electron depends on the cell. At its one k-point, the perfect crystal's lowest empty level lies 0.82 eV above the conduction-band bottom, and the electron gains up to 0.17 eV by exchange with itself.", "A shallow level's depth isn't the hybrid's own, since the model takes its mass and permittivity from the study in r²SCAN. HSE06 often makes so wide a gap too narrow, by a few tenths of an eV or, in the widest, by over 2 eV, so levels may lie further from one edge or both than is given, and one just inside the true gap may be missed."]}, "run_times": {"this_property": ["Our DFT code, r²SCAN single point (8 atoms, 128 k-points): 5 s on 4 vCPUs (AMD EPYC).", "Our DFT code, HSE06 single point with band energies (8 atoms, 147 k-points, bands at 2 k-points): 20 s on 16 vCPUs (AMD EPYC).", "Our DFT code, r²SCAN single point with band energies (8 atoms, 243 k-points, bands at 4 k-points): 4 s on 4 vCPUs (AMD EPYC).", "Our DFT code, r²SCAN DFPT Γ-point phonons, permittivity and Born charges with their ground state (8 atoms, 200 k-points, further k-points of its own for the field's response): 12 s on 16 vCPUs (AMD EPYC).", "pydefect, finite-size charge corrections, 13 runs: 2 to 3 s each on 4 vCPUs, summing to 29 s.", "Its runs, timed or not, include those on the perfect crystal, and the semilocal search for the defect's structures."]}}